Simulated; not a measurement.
{"formula": "Pu2AsO2", "space_group": "P-3m1", "property": "Bader charges", "method": {"name": "r²SCAN, with Bader's analysis of the density", "program": "our DFT code", "known_error": "In our tests on over 100 crystals, our DFT code's and VASP's mean charges of an element differed by 0.01 e in the median, and by about 0.3 e at most, in perchlorates, where our DFT code's match a calculation with all the electrons."}, "notes": ["A Bader charge is not an oxidation state: in a salt it's usually smaller, and in an alloy it also counts how the atoms share the space.", "Our own script averages the atoms' charges, and gives any maximum of the density on a bond between two like atoms of a non-metal or metalloid to those atoms.", "Electrons between the atoms, as in an electride, count as an atom's unless the density has a maximum there.", "The values leave out spin–orbit coupling.", "The remaining notes are on the crystal's structure and ground state.", "A partly filled 5f shell has several states in r²SCAN, and a calculation can end in one that is up to 0.1 eV per atom above the lowest, with another gap and another ranking of the magnetic orders. In our tests, r²SCAN's volumes for metals with moments on plutonium ran from 6% too small to 10% too large.", "The ground state's moments on plutonium are the spins alone, without the orbital moments that spin–orbit coupling brings. The real moments on plutonium, and their order, may be quite different, and in many such metals they vanish.", "DFT can miss strong correlation in the 5f bands of plutonium, so the real states at the Fermi level may be quite different.", "Without a U, r²SCAN can turn an insulating oxide or halide with moments into a metal.", "r²SCAN can give a metal moments that are too large, or that the real one lacks, and can choose the wrong order."], "caution": "The crystal's structure or ground state is in some doubt; see the notes after the results.", "structure": {"cell": {"a": 3.902, "c": 6.874}, "sites": [["Pu", "2d", "1/3", "2/3", 0.2803], ["As", "1a", 0, 0, 0], ["O", "2d", "1/3", "2/3", 0.6206]], "relaxed_in": "r²SCAN", "starting_structure": "a guess, made by putting other elements into another crystal's structure, and relaxing or resizing it with learned potentials"}, "values": {"mean_charges_e": {"Pu": 1.98, "As": -1.35, "O": -1.31}, "mean_basin_volumes_Å3": {"Pu": 18.6, "As": 27.6, "O": 12.9}}, "ground_state": {"method": "r²SCAN", "program": "our DFT code", "energy_above_hull_meV_per_atom": 5, "magnetic_order": "antiferromagnetic"}, "notes_on_the_results": {"notes": ["The remaining notes are on the crystal's structure and ground state.", "In its magnetic order, a distortion strains the crystal by up to 0.7% and shifts atoms by up to 0.03 Å, which is averaged out in the structure that is given.", "Spin–orbit coupling takes the ground state's density of states at the Fermi level from 0.84 to 1.17 per eV per atom. So large a change may come from a sharp peak, and is then unreliable."]}, "run_times": {"this_property": ["Our DFT code, r²SCAN single point with Bader charges, with its SCF unconverged (20 atoms, 384 k-points, spin-polarised): 2.8 min on 16 vCPUs (AMD EPYC).", "Our DFT code, r²SCAN single point with Bader charges (20 atoms, 384 k-points, spin-polarised): 9.3 min on 32 vCPUs (AMD EPYC).", "Together these used 5.7 vCPU-hours."]}}